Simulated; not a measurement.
{"formula": "FeRh2Zn", "space_group": "P4/mmm", "property": "Bader charges", "method": {"name": "r²SCAN, with Bader's analysis of the density", "program": "our DFT code", "known_error": "In our tests on over 100 crystals, our DFT code's and VASP's mean charges of an element differed by 0.01 e in the median, and by about 0.3 e at most, in perchlorates, where our DFT code's match a calculation with all the electrons."}, "notes": ["A Bader charge is not an oxidation state: in a salt it's usually smaller, and in an alloy it also counts how the atoms share the space.", "Our own script averages the atoms' charges, and gives any maximum of the density on a bond between two like atoms of a non-metal or metalloid to those atoms.", "Electrons between the atoms, as in an electride, count as an atom's unless the density has a maximum there.", "The remaining notes are on the crystal's structure and ground state.", "r²SCAN can give a metal moments that are too large, or that the real one lacks, and can choose the wrong order."], "values": {"mean_charges_e": {"Fe": 0.74, "Rh": -0.58, "Zn": 0.42}, "mean_basin_volumes_Å3": {"Fe": 10.0, "Rh": 16.3, "Zn": 10.7}}, "structure": {"cell": {"a": 2.993, "c": 5.946}, "sites": [["Fe", "1a", 0, 0, 0], ["Rh", "2h", 0.5, 0.5, 0.2459], ["Zn", "1b", 0, 0, 0.5]], "relaxed_in": "r²SCAN", "starting_structure": "a calculated one from the Open Quantum Materials Database"}, "ground_state": {"method": "r²SCAN", "program": "our DFT code", "energy_above_hull_meV_per_atom": 0, "magnetic_order": "ferromagnetic"}, "run_times": {"this_property": ["Our DFT code, r²SCAN single point with Bader charges (4 atoms, 3,872 k-points, spin-polarised): 75 s on 4 vCPUs (AMD EPYC)."]}}